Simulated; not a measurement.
{"formula": "SrAl2O4", "space_group": "P2_1", "property": "point defect", "of": {"defect": "Li on Sr's site", "site": ["Sr", "2a", 0.199, 0, 0.0303]}, "method": {"name": "HSE06 supercell at one k-point, with the atoms held where r²SCAN left them after a search in PBEsol, and corrected for its size", "program": "VASP 6.6.1, with our DFT code for the band gap and the permittivities, and pydefect 0.10.1 for the correction", "known_error": "Only two deep acceptors' levels were checked, which were 0.06 and 0.13 eV deeper than measured; it binds localised holes less deeply than our study in r²SCAN, by up to 2 eV in the widest gaps."}, "notes": ["The remaining notes are on the crystal's structure and ground state.", "The gap in r²SCAN is typically 20 to 30% too narrow, by our tests."], "caution": "Some of these results are doubtful; see the notes after them.", "structure": {"cell": {"a": 5.164, "b": 8.808, "c": 8.445, "beta": 93.5}, "sites": [["Sr", "2a", 0.199, 0, 0.0303], ["Sr", "2a", 0.2516, 0.9929, 0.4898], ["Al", "2a", 0.2, 0.323, 0.32], ["Al", "2a", 0.2222, 0.3247, 0.7082], ["Al", "2a", 0.2713, 0.6547, 0.2], ["Al", "2a", 0.2883, 0.662, 0.8099], ["O", "2a", 0.0623, 0.1985, 0.8287], ["O", "2a", 0.0979, 0.8276, 0.7941], ["O", "2a", 0.1016, 0.5093, 0.7322], ["O", "2a", 0.1181, 0.275, 0.5131], ["O", "2a", 0.3439, 0.5027, 0.3282], ["O", "2a", 0.3541, 0.6064, 0.0082], ["O", "2a", 0.4083, 0.1769, 0.2687], ["O", "2a", 0.4369, 0.8218, 0.2639]], "relaxed_in": "r²SCAN", "starting_structure": "a measured one from the Crystallography Open Database"}, "values": {"host_band_gap_eV": 5.95, "stable_charges": [0, -1], "further_charges_may_be_stable": true, "transition_levels": [{"charges": "0/-1", "above_valence_band_eV": 0.77, "below_conduction_band_eV": 5.18}]}, "ground_state": {"method": "r²SCAN", "program": "our DFT code", "energy_above_hull_meV_per_atom": 0, "magnetic_order": "none"}, "notes_on_the_results": {"notes": ["Charges from +1 to −1 were calculated, in a supercell of 56 atoms whose images lie 9.6 Å apart. There, at one mean-value k-point, away from Γ, VASP relaxed eight defect structures with PBEsol, and then, with r²SCAN, the best at each charge that the defect held. A relaxation stops, often at its first step in the second functional, once it is predicted to gain under 4 meV more in the first or 8 meV in the second, and that gain is counted. One that runs out of steps may have up to 50 meV left. The size correction (after Kumagai and Oba) uses a static permittivity of 7.1 to 10.6 by axis. Of two sites it is on the one that is lowest at a charge of −1, by 0.14 eV in PBEsol. Its other charges were started only there, and on another site its levels may differ.", "VASP then ran HSE06 on two of the defect's structures and on the perfect cell, with the atoms held. Those are the states that were stable in r²SCAN or might become so, and the hybrid hasn't tested any other charge. The valence-band top is the perfect cell's highest level, moved by r²SCAN's step from its k-point to the true top, and the gap of 6.0 eV is HSE06's by our DFT code.", "As the Fermi level rises through the gap, the defect's charge goes from 0 to −1. (0/−1) lies 0.77 eV above the valence-band top and 5.18 eV below the conduction-band bottom. No positive state was found to be stable in the gap (but no starting structure put a second hole into the first one's distortion).", "Counting from the valence-band top, the study from r²SCAN's energies, in the same gap, has (0/−1) at 1.68 eV. That study's energy at a charge of 0 isn't plain r²SCAN's, whose self-interaction tends to spread a carrier. The trapped hole's energy is taken from its orbital, as calculated in the same structure without that carrier.", "At a charge of −1, it has 3 O at 1.95 to 2.06 Å, where Sr had 7 O at 2.51 to 3.00 Å (of which 4 O are now 3.42 to 3.77 Å away), and lies 1.0 Å off the site. At a charge of 0, with one unpaired electron and 64% of the atoms' spin on one O, it has 3 O at 1.97 to 2.05 Å, where Sr had 7 O at 2.51 to 3.00 Å (of which 4 O are now 3.46 to 3.74 Å away), and lies 1.1 Å off the site.", "With self-interaction taken out, the study in r²SCAN traps a hole 1.68 eV from the valence-band top, at a charge of 0. Methods can differ by half an eV or more on such a carrier, even on one structure.", "Places off the site weren't searched at a charge of −1, and so small an ion may lie lower at one. Only the nearest neighbours are listed, so longer bonds may be left out.", "HSE06 often makes so wide a gap too narrow, by a few tenths of an eV or, in the widest, by over 2 eV, so levels may lie further from one edge or both than is given, and one just inside the true gap may be missed."]}, "run_times": {"this_property": ["Our DFT code, r²SCAN single point (28 atoms, 24 k-points): 19 s on 4 vCPUs (AMD EPYC).", "Our DFT code, HSE06 single point with band energies (28 atoms, 16 k-points, bands at 1 k-point): 72 s on 16 vCPUs (AMD EPYC).", "Our DFT code, r²SCAN single point with band energies (28 atoms, 54 k-points, bands at 4 k-points): 8 s on 16 vCPUs (AMD EPYC).", "Our DFT code, r²SCAN DFPT Γ-point phonons, permittivity and Born charges with their ground state (28 atoms, 24 k-points, further k-points of its own for the field's response): 69 s on 16 vCPUs (AMD EPYC).", "pydefect, finite-size charge corrections, 19 runs: 2 to 4 s each on 4 vCPUs (AMD EPYC), summing to 52 s.", "Its runs, timed or not, include those on the perfect crystal, and the semilocal search for the defect's structures."]}}